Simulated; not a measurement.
{"property": "capture of carriers at a defect's level", "host": "α-Al₂O₃", "formula": "Al2O3", "space_group": "R-3c", "defect": "C on a site of Al next to a vacancy of Al", "symbol": "C_Al–v_Al", "level": "(+1/0)", "series": ["Capture at the levels of C_Al–v_Al in α-Al₂O₃", "Capture at the (+1/0) level of C_Al in α-Al₂O₃, alone and with a neighbouring defect", "Capture at the (+1/0) level of v_Al in α-Al₂O₃, alone and with a neighbouring defect"], "method": "Every value is calculated by DFT, and not measured, in our plane-wave PAW DFT code. Each is under its method's name: the screened hybrid HSE06; DD-r²SCAN, which is r²SCAN with a share of 1/ε∞ = 0.322 of unscreened exact exchange; the middle-range hybrid HISS; or plain r²SCAN, whose gap is too narrow. The cell has 190 sites, on r²SCAN's lattice, with one mean-value k-point and smooth cutoffs centred on 510 eV (HSE06 and HISS) and 540 eV (DD-r²SCAN and r²SCAN). Each charge's start came from a search of many sites, shapes and spins in r²SCAN and HSE06, on an earlier build. HSE06 relaxed those starts. To find two states that a downhill path joins, one charge's structure is then given the other charge and relaxed. Each method relaxed both states at those spins, and followed each along the line through the minima, with closed shells kept unpolarised. Lower electronic states were searched for at both minima's structures, and not at the other points. The points take a looser SCF tolerance than the default, which moved a test's energy by under 0.2 meV. Where the carrier leaves its orbital on the defect, the difference of the two curves is extended as a straight line. Levels have Kumagai and Oba's correction (Phys. Rev. B 89, 195205), and count from that method's own band edges. The ions beyond the cell are added, as a second vibration that a point charge displaces, to the relaxation energies, Huang–Rhys factors, light, barriers and cross-sections. Cross-sections follow Alkauskas, Yan and Van de Walle (Phys. Rev. B 90, 075202), on each method's anharmonic curves. All take HSE06's electron–phonon coupling with the bands within 26 meV of the edge, uncorrected for the cell's charge, and a point charge's Sommerfeld factor at HSE06's harmonic mean mass. That analysis is by our own code. There is no spin–orbit coupling, dispersion term, vibrational entropy or narrowing of the gap by vibrations.", "lab_check": {"result": "This kind missed most of the marks that were set before it was compared with measurements. Only its levels passed. The figures are HSE06's, mostly for Si, Ge and GaN, and no gate oxide or silicon nitride was checked.", "levels": "Passed in HSE06 and DD-r²SCAN, and missed in the other two. 55 of 57 were found, and missed by 0.13 eV on average (10% of the gap), and by up to 0.67. DD-r²SCAN's missed by 0.13, HISS's by 0.18 and r²SCAN's by 0.28. Differences within a host missed by 0.14 eV, which is 90% of their mean size, though those over 0.2 eV had the right sign in 93% of pairs. The only three in oxides (Ga₂O₃ and ZnO) were all about 0.4 eV too shallow (34 to 71% of their depth). HSE06's gaps of GaN and AlN are 8% too narrow, and the other hybrids' 5 to 16% too wide. Oxides' gaps may be further off.", "relaxation_energies": "Missed. 20 were too large by 0.17 eV on average (53% of the measured mean), as an offset and not a factor, and the other hybrids' were larger still. In GaN about 0.07 eV of that comes from how the measured ones are defined. Changes within a host were good to 28%, and those over 0.1 eV had the right sign in 96% of pairs. Ten phonon energies were 37% too low, largely as they leave out the ions beyond the cell.", "light": "Missed. All 16 energies were too low, by 0.45 eV on average (17%; DD-r²SCAN's missed by 12% and HISS's by 11%) and by up to 1.3 in ZnO, though changes over 0.2 eV within a host all had the right sign. Ten widths in GaN were within 11% on average, but their order was unreliable.", "cross_sections": "Missed badly. 30 of 44 got a value. The 16 that release under three times their relaxation energy were off by a median factor of 10, and by up to 10⁵. The other 14 were off by a median factor of about 6,000, and by up to 10¹⁰ or more, nearly all too low, as were all 7 at attractive centres.", "barriers": "Missed. The cross-sections' own had a value for only 11, which missed by 0.02 eV on average, or as much as their size. Of the 16 classical barriers on the curves, 8 were under 0.1 eV, and the rest were 0.12 to 2.3 eV. So a high barrier or a small cross-section here doesn't show that the real capture is slow."}, "known_error": "A random sample, of 69 levels of 25 defects, was repeated in HSE06 in a cell about twice as large, at one k-point. In gaps over 2 eV the levels moved by 0.3% of the gap on average, the relaxation energies by 1.5% of their mean and the barriers by 5% of theirs. In narrower gaps those were 1.3%, 7% and 27%, the last mostly in a few cases. Cross-sections typically moved under twofold, but at worst by over 10⁵ (in Ge). By the later, fuller set of those repeats, about one in nine distances between the minima, and one in seven Huang–Rhys factors, moved by 10% or more. Searching 26 crossings in all coordinates changed their barriers by about 20% of their mean, and lowered 5 by over 0.1 eV. In a small cell, VASP's HSE06 repeated 172 sums of the two relaxation energies to 0.3% of their mean in the wider gaps, and to 0.5% in the narrower. In one more it ended in another electronic state, and was 55% higher. A barrier that rests on an extended curve is rough. Searching 61 defects again, with three times the random moves, found a lower state at 7 of their 183 stable charges (4%).", "definitions": "Q is the mass-weighted distance along the straight line from the higher charge's minimum (x = 0) to the lower's (x = 1). A charge's relaxation energy is its energy at the other's structure above its own minimum. Its phonon energy is from the cell's curvature along Q about that minimum, and its Huang–Rhys factor counts the phonons in its relaxation. A barrier on the curves is the least classical energy at which the two states meet, with the carrier at its band's edge. Tunnelling or a crossing off the line can make a real activation energy far lower, and a repulsive centre's field adds to it. Marcus's is (released − λ)²/4λ, for the mean relaxation energy λ, where the two are within twofold. A capture is inverted if it releases more than the final charge's relaxation energy. Light's energies are vertical ones, between the level and that band's edge. They're given where they lie in the gap and both charges keep the carrier on the defect, and don't show that it glows. A width is at half height, for a Gaussian. It takes one vibration along the line for all those in the cell, and so is narrower than they would give wherever soft and stiff ones both take part. A cross-section is for direct capture by many phonons alone, into one final structure, and is the coefficient over √(3kT/m), with the density-of-states mass. It leaves out capture through excited or hydrogen-like states, other vibrations, Auger capture and light, so a real one can be far larger. The carrier is taken to be in its band, though many oxides trap holes by themselves. A host's atom between the sites, with an empty site beside it, has sometimes just swung aside by about 1 Å, with its bonds whole. A small v is a vacancy.", "notes_with_values_in_HSE06_unless_they_name_another_method": ["Some of these results are doubtful; see the notes after them."], "band_gap_eV": {"HSE06": 8.11, "DD-r²SCAN": 10.15, "HISS": 9.45, "r²SCAN": 7.15}, "level_above_valence_band_eV": {"HSE06": 1.11, "DD-r²SCAN": 2.19, "HISS": 1.65, "r²SCAN": 0.36}, "distance_between_the_minima_u½Å": {"HSE06": 1.43, "DD-r²SCAN": 1.52, "HISS": 1.53, "r²SCAN": 1.24}, "longest_move_of_an_atom_Å": {"HSE06": 0.16, "DD-r²SCAN": 0.18, "HISS": 0.18, "r²SCAN": 0.08}, "part_of_each_relaxation_energy_from_ions_beyond_the_cell_eV": 0.39, "states": [{"charge": 1, "net_spin_μB": 1, "structure_in_HSE06": "One Al lies between the sites, with 6 O at 1.89 to 1.95 Å. One C lies between the sites, with 3 O at 1.28 to 1.29 Å. A 6-fold site of Al is empty, 1.86 Å from the Al and 5.20 Å from the C. A 6-fold site of Al is empty, 4.64 Å from the Al and 1.30 Å from the C. A 6-fold site of Al is empty, 1.99 Å from the Al and 1.35 Å from the C. Those two atoms are 3.34 Å apart.", "relaxation_energy_eV": {"HSE06": 1.07, "DD-r²SCAN": 1.53, "HISS": 1.51, "r²SCAN": 0.66}, "phonon_energy_meV": {"HSE06": 62, "DD-r²SCAN": 65, "HISS": 65, "r²SCAN": 45}, "Huang_Rhys_factor": {"HSE06": 15.0, "DD-r²SCAN": 21.0, "HISS": 21.0, "r²SCAN": 9.5}}, {"charge": 0, "net_spin_μB": 2, "structure_in_HSE06": "One Al lies between the sites, with 6 O at 1.89 to 1.95 Å. One C lies between the sites, with 3 O at 1.28 to 1.29 Å. A 6-fold site of Al is empty, 1.86 Å from the Al and 5.20 Å from the C. A 6-fold site of Al is empty, 4.64 Å from the Al and 1.30 Å from the C. A 6-fold site of Al is empty, 1.99 Å from the Al and 1.35 Å from the C. Those two atoms are 3.34 Å apart.", "relaxation_energy_eV": {"DD-r²SCAN": 1.61, "HISS": 1.61, "r²SCAN": 0.67}, "phonon_energy_meV": {"HSE06": 66, "DD-r²SCAN": 69, "HISS": 69, "r²SCAN": 43}, "Huang_Rhys_factor": {"HSE06": 15.0, "DD-r²SCAN": 21.0, "HISS": 21.0, "r²SCAN": 10.0}}], "electron_capture": {"reaction": "C_Al–v_Al(+1) + e⁻ → C_Al–v_Al(0)", "centre": "attractive", "energy_released_eV": {"HSE06": 7.0, "DD-r²SCAN": 7.96, "HISS": 7.8, "r²SCAN": 6.79}, "barrier_rests_on_an_extended_curve_in": "HSE06, DD-r²SCAN, HISS and r²SCAN", "barrier_on_the_curves_eV": {"HSE06": "over 2.5", "DD-r²SCAN": "over 2.5", "HISS": "over 2.5", "r²SCAN": "over 2.5"}, "Marcus's_barrier_eV": {"HSE06": "over 2.5", "DD-r²SCAN": "over 2.5", "HISS": "over 2.5", "r²SCAN": "over 2.5"}, "emitted_light_eV": {"HSE06": 5.85, "DD-r²SCAN": 6.35, "HISS": 6.18, "r²SCAN": 6.13}, "its_width_at_0_K_eV": {"DD-r²SCAN": 0.77, "HISS": 0.75, "r²SCAN": 0.52}, "absorbed_light_that_frees_the_carrier_eV": {"HSE06": 8.08, "DD-r²SCAN": 9.49, "HISS": 9.31}, "doubts_on_the_cross_section": "In HSE06 the capture releases over three times its relaxation energy, where one vibration gives far too little, and other routes usually take over. The coupling was taken at a minimum beyond the stretch over which the curves follow one orbital, so it may be another orbital's. An attractive centre often captures much faster through its hydrogen-like states.", "direct_multiphonon_cross_section_at_300_K_cm²": {"HSE06": "under 1e-24", "DD-r²SCAN": "under 1e-24", "HISS": "under 1e-24", "r²SCAN": "under 1e-24"}, "in_HSE06": {"coupling_eV_per_u½Å": 0.012, "coupling_taken_at": "C_Al–v_Al(0)", "Sommerfeld_factor_at_300_K": 10.0}}, "hole_capture": {"reaction": "C_Al–v_Al(0) + h⁺ → C_Al–v_Al(+1)", "centre": "neutral", "energy_released_eV": {"HSE06": 1.11, "DD-r²SCAN": 2.19, "HISS": 1.65, "r²SCAN": 0.36}, "barrier_rests_on_an_extended_curve_in": "HSE06, DD-r²SCAN and HISS", "barrier_on_the_curves_eV": {"HSE06": 0.0, "HISS": 0.0, "r²SCAN": 0.04}, "Marcus's_barrier_eV": {"HSE06": 0.0, "DD-r²SCAN": 0.06, "HISS": 0.0, "r²SCAN": 0.03}, "emitted_light_eV": {"DD-r²SCAN": 0.66, "HISS": 0.14}, "absorbed_light_that_frees_the_carrier_eV": {"HSE06": 2.27, "DD-r²SCAN": 3.8, "HISS": 3.26, "r²SCAN": 1.02}, "no_cross_section": "No usable electron–phonon coupling was obtained."}, "agreement_between_methods": {"the_level_lies": {"in the gap's lower half": "HSE06, DD-r²SCAN, HISS and r²SCAN"}, "the_lower_barrier_on_the_curves_is": {"the hole's": "HSE06, DD-r²SCAN, HISS and r²SCAN"}, "the_electron's_capture_is": {"inverted": "HSE06, DD-r²SCAN, HISS and r²SCAN"}, "the_hole's_capture_is": {"inverted": "HSE06, DD-r²SCAN and HISS", "not inverted": "r²SCAN"}, "range_of_λ_among_the_hybrids_as_percent_of_its_mean": 32}, "atoms_in_HSE06": {"orbital_that_takes_the_carrier": "By Löwdin's projections at x = 0.5 and one k-point, which can make like atoms differ, it has 66% on O11 (mostly p), 12% on O15 (mostly p) and 7% on O10 (mostly p), and 4% on the half of the atoms that is furthest from the defect.", "bonds_and_near_distances_that_change_most_Å_from_+1_to_0": ["Al3–O17 1.893 → 2.026", "O11–Al2 1.932 → 1.817", "O12–O11 3.258 → 3.148", "O15–Al5 1.923 → 1.827", "O11–Al3 1.868 → 1.773", "O11–Al4 1.943 → 1.856", "Al2–O16 1.820 → 1.899", "O11–O2 3.842 → 3.775", "O10–O3 3.745 → 3.786"], "shortest_distances_between_a_vacancy's_neighbours_Å": ["O–O 2.22 → 2.22 (2.53 in the perfect crystal)", "O–O 2.22 → 2.22 (2.53 in the perfect crystal)", "O–O 2.22 → 2.22 (2.53 in the perfect crystal)", "O–O 2.63 → 2.64 (2.53 in the perfect crystal)", "O–O 2.66 → 2.68 (2.62 in the perfect crystal)", "O–O 2.69 → 2.66 (2.62 in the perfect crystal)"], "columns": "atom | place at x = 0, in Å from the defect's middle | move to x = 1, in Å | moments at x = 0 and 1, in μB | Bader charges likewise", "nearest_atoms": ["Al1 | 0.00 0.00 1.62 | 0.00 0.00 0.00 | 0.00 0.00 | 2.59 2.58", "C1 | 0.00 0.00 -1.72 | 0.00 0.00 0.00 | 0.00 0.00 | 2.42 2.43", "O1 | 0.65 -1.10 -1.70 | -0.01 0.00 0.01 | 0.00 0.00 | -1.41 -1.41", "O2 | -1.28 0.00 -1.71 | -0.01 0.00 -0.01 | 0.00 0.00 | -1.42 -1.42", "O3 | 0.64 1.12 -1.73 | -0.01 0.00 0.03 | 0.00 0.00 | -1.42 -1.42", "O4 | -1.65 0.10 2.56 | 0.00 0.00 0.00 | 0.01 0.01 | -1.72 -1.72", "O5 | 0.92 1.37 2.54 | 0.00 0.00 0.00 | 0.00 0.00 | -1.72 -1.72", "O6 | 0.71 -1.50 2.55 | 0.00 0.00 0.00 | 0.01 0.01 | -1.71 -1.72", "O7 | -0.73 1.48 0.60 | 0.00 0.00 0.00 | 0.00 0.00 | -1.72 -1.72", "O8 | -0.92 -1.37 0.60 | 0.00 0.00 0.00 | 0.00 0.00 | -1.72 -1.72", "O9 | 1.65 -0.12 0.61 | 0.00 0.00 0.00 | 0.00 0.00 | -1.72 -1.72", "O10 | -0.75 -1.59 -3.91 | -0.03 -0.03 0.00 | 0.00 0.01 | -1.67 -1.69", "O11 | 1.87 0.11 -3.90 | -0.09 0.05 -0.01 | -0.72 0.02 | -1.05 -1.68", "O12 | -1.04 1.57 -3.90 | 0.01 0.00 0.00 | 0.72 0.72 | -1.06 -1.05", "O13 | 1.51 -0.01 4.93 | 0.01 -0.01 0.00 | 0.01 0.01 | -1.70 -1.70", "O14 | -0.77 1.29 4.94 | 0.00 0.00 -0.01 | 0.02 0.02 | -1.69 -1.69", "Al2 | 2.42 1.39 -2.56 | -0.02 -0.07 -0.09 | -0.01 0.00 | 2.59 2.59", "Al3 | 2.41 -1.46 -4.76 | -0.05 0.12 0.09 | -0.01 0.00 | 2.59 2.59", "Al4 | 2.40 1.37 -5.27 | -0.01 -0.05 0.07 | -0.01 0.00 | 2.59 2.58", "O15 | 3.83 1.34 -3.85 | 0.08 0.06 0.00 | -0.12 0.00 | -1.63 -1.73", "O16 | 3.10 2.84 -1.69 | -0.02 -0.02 -0.01 | 0.00 0.00 | -1.72 -1.72", "O17 | 3.13 -2.66 -6.03 | -0.02 0.01 0.01 | 0.00 0.00 | -1.73 -1.72", "Al5 | 4.77 2.76 -4.73 | 0.00 -0.01 0.01 | -0.01 0.00 | 2.59 2.59"]}, "curves_in_HSE06": {"columns": "x | Q in u½Å | the cell's energy in eV above its own minimum, of C_Al–v_Al(+1) | of C_Al–v_Al(0). Brackets mark a point that the curve leaves out, as one charge's electrons are changing their state there or before it, and a dash one that wasn't obtained.", "points": ["-1.62 | -2.33 | 2.604 | (3.694)", "-1.20 | -1.72 | 1.403 | (2.465)", "-0.79 | -1.13 | 0.604 | (1.631)", "-0.39 | -0.57 | 0.149 | (1.119)", "0.00 | 0.00 | 0.000 | (0.762)", "0.25 | 0.36 | 0.057 | 0.503", "0.50 | 0.72 | 0.218 | 0.249", "0.75 | 1.08 | 0.448 | 0.066", "1.00 | 1.43 | (0.677) | 0.000", "1.37 | 1.96 | (0.936) | 0.152", "1.73 | 2.48 | – | 0.608", "2.09 | 3.00 | – | 1.408", "2.47 | 3.55 | – | 2.608"]}, "host_crystal": {"primitive_cell_Å": ["-4.7596 0.0000 0.0000", "2.3798 -4.1219 0.0000", "-2.3798 1.3740 4.3321"], "supercell_matrix": [[-2, -3, -1], [0, 2, -1], [3, 0, -1]], "nearest_image_Å": 12.7, "means_over_directions_in_r²SCAN": {"optical_permittivity": 3.1, "static_permittivity": 10.1, "mean_longitudinal_optical_phonon_meV": 108}, "masses_of_one_band_and_valley_in_HSE06": {"electron": {"density_of_states": 0.38, "harmonic_mean": 0.38}, "hole": {"density_of_states": 2.1, "harmonic_mean": 0.9}}}, "notes_on_the_results": {"notes_with_values_in_HSE06_unless_they_name_another_method": ["In C_Al–v_Al(+1), C has left its site.", "In the search for starts C_Al–v_Al(+1) had another spin within 0.1 eV, so its spin is undecided.", "In r²SCAN the search's lowest C_Al–v_Al(+1) had a net spin of 3 μB, but that method's values here are at HSE06's spin.", "C_Al–v_Al(+1) has opposed moments, and may be a broken-symmetry stand-in for its true spin state.", "At the other charge's structure C_Al–v_Al(+1) has a lower electronic state than the one whose values are given: by 0.17 eV in r²SCAN (net spin 3 μB).", "In C_Al–v_Al(0), C has left its site.", "In the search for starts C_Al–v_Al(0) had another spin within 0.1 eV, so its spin is undecided.", "In HSE06, DD-r²SCAN, HISS and r²SCAN C_Al–v_Al(0) changes its electronic state on the way to the conduction band, probably as its remaining hole hops to the carrier's atom. Its curve is extended from before that change.", "In HSE06 and HISS the carrier changes its orbital on the defect between the minima. The curves keep to one orbital, so barriers beyond that change are less sure."]}, "run_times": ["HSE06 relaxation and search for lower electronic states in our DFT code, 3 runs (189 atoms): 24 to 44 s each on one H100.", "HSE06 in our DFT code: both charges' relaxations, the points of both curves, and the searches for lower electronic states (189 atoms): 319 s on one H100.", "HSE06 relaxation of the perfect supercell, and band edges in the primitive cell, in our DFT code (190 atoms): 22 s on one H200.", "HSE06 electron–phonon couplings with the band edges in our DFT code (189 atoms): 142 s on one H100.", "DD-r²SCAN in our DFT code: both charges' relaxations, the points of both curves, and the searches for lower electronic states (189 atoms): 320 s on one H100.", "DD-r²SCAN relaxation of the perfect supercell, and band edges in the primitive cell, in our DFT code (190 atoms): 14 s on one H200.", "HISS in our DFT code: both charges' relaxations, the points of both curves, and the searches for lower electronic states (189 atoms): 384 s on one H100.", "HISS relaxation of the perfect supercell, and band edges in the primitive cell, in our DFT code (190 atoms): 28 s on one H200.", "r²SCAN in our DFT code: both charges' relaxations, the points of both curves, and the searches for lower electronic states (189 atoms): 1,453 s on 32 vCPUs (Intel Xeon Platinum 8488C).", "r²SCAN relaxation of the perfect supercell, and band edges in the primitive cell, in our DFT code (190 atoms): 12 s on 32 vCPUs (AMD EPYC)."]}